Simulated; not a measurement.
{"formula": "NbNi4Zn3", "space_group": "R-3m", "property": "orbital make-up of the electronic states", "method": {"name": "r²SCAN, with Löwdin's projections of the states", "program": "our DFT code", "known_error": "In our tests on 61 crystals, our DFT code and VASP agreed within 0.05 eV on a centre and 1 point on a share nine times in ten, but another choice of orbitals often changes a share by 10 to 60% of itself, and typically moves a centre by 0.1 eV, or by 0.3 for an early metal's d and 0.7 for a metal's p."}, "notes": ["Our DFT code projects the states on free atoms' orbitals, made orthogonal by Löwdin's method, and our own script averages over energy, so counts and shares are approximate.", "A shell's centre is the mean energy of the middle 80% of its filled states, over all its element's atoms, and its marks are the means around their 10% and 90% points. Its count includes its share of the bonds, so a formally empty shell has one too.", "In our tests against measurement (in arXiv:1505.05245 and arXiv:2007.11150), r²SCAN put the d states of Zn and Cd 1.6 to 3.2 eV too high.", "Energies are from the Fermi level, and states are counted down to −12 eV, or −17 for Nb 4d and Zn 3d. A shell may have gaps between its marks, so its centre is a mean and needn't be a level. Weight in a distant band can pull a mark far out, and the centre too.", "Densities of states are of both spins, and are converged to about 5%, except beside narrow peaks and in dips. Those at the Fermi level are averaged over about 0.1 eV, so beside a steep edge they take in its tail.", "The rest of the states lies in shells that aren't named, such as most elements' outer s, or in no orbital, as between the atoms. Most metals' empty p shells aren't projected on, so their neighbours' counts and shares take in part of that weight."], "values": {"filled_shells": {"Nb 4d": {"electrons_per_atom": 4.6, "centre_eV": -3.18, "lower_mark_eV": -5.9, "upper_mark_eV": -0.6}, "Ni 3d": {"electrons_per_atom": 9.0, "centre_eV": -2.08, "lower_mark_eV": -3.6, "upper_mark_eV": -0.9}, "Zn 3d": {"electrons_per_atom": 10.0, "centre_eV": -7.41, "lower_mark_eV": -7.7, "upper_mark_eV": -6.8}}, "states_at_the_fermi_level_per_eV_per_atom": 0.61, "mean_states_per_eV_per_atom_in_ranges_from_the_fermi_level": {"−1.5 to 0 eV": 1.0, "−0.3 to 0 eV": 0.77, "0 to 0.3 eV": 0.5, "0 to 1.5 eV": 0.5}, "shares_at_the_fermi_level_percent": {"Ni 3d": 55, "Nb 4d": 26, "Zn 3d": 1, "the rest": 19}, "states_at_the_fermi_level_per_eV_per_atom_of_its_element": {"Nb 4d": 1.27, "Ni 3d": 0.67, "Zn 3d": 0.013}}, "structure": {"cell": {"a": 4.141, "c": 19.896}, "sites": [["Nb", "3a", 0, 0, 0], ["Ni", "6c", 0, 0, 0.1254], ["Ni", "6c", 0, 0, 0.3767], ["Zn", "3b", 0, 0, 0.5], ["Zn", "6c", 0, 0, 0.2497]], "relaxed_in": "r²SCAN", "starting_structure": "a calculated one from the Alexandria database"}, "ground_state": {"method": "r²SCAN", "program": "our DFT code", "energy_above_hull_meV_per_atom": 47, "magnetic_order": "none"}, "notes_on_the_results": {"notes": ["Within 1.5 eV of the Fermi level the density of states, per eV and atom and averaged over about 0.1 eV, is highest (2.23) at −1.35 eV. Within 1.5 eV of the Fermi level it is lowest (0.27) at +1.20 eV."]}, "run_times": {"this_property": ["Our DFT code, r²SCAN single point with density of states (8 atoms, 10×10×10 k-mesh, 19×19×19 k-mesh for the density of states): 28 s on 16 vCPUs (AMD EPYC)."]}}